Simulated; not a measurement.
{"formula": "Pb5Ge3O11", "space_group": "P3", "property": "formation and cohesive energy", "units": {"formation energy": "eV per atom", "cohesive energy": "eV per atom"}, "notes": ["The measured volume is a single paper's, mostly at room temperature, and other papers' can differ from it by 1 or 2%.", "These energies are for 0 K, without zero-point motion, and without spin–orbit coupling unless their method names it.", "The starting structure is a measured one from the Crystallography Open Database, with 57 atoms in the primitive cell.", "A method without structure_from relaxed the crystal itself. Its time sums all of its runs on this crystal, with any search of magnetic orders. A method with structure_from starts from that ground state, whose runs its time leaves out, and so does one with relaxed_again_from, which then relaxes the crystal by its own method. Runs on elements and free atoms, which many crystals share, are mostly left out too. Machines differ, so like runs' times can differ severalfold. K-points are counted before symmetry."], "calculated": {"the local density approximation": [{"method": "LDA", "program": "our DFT code", "notes": ["Its PAW files were made for PBE, and in tests two programs' LDA formation energies typically differed by 0.01 eV per atom, and by 0.02 in oxides."], "values": {"formation energy": -1.643}, "volume_above_measured_percent": -4.2, "vCPU_hours": 0.61, "longest_run": "Our DFT code, LDA single point (57 atoms, 4×4×4 k-mesh): 61 s on 16 vCPUs (Intel Xeon)"}], "GGAs": [{"method": "BLYP", "program": "our DFT code", "values": {"formation energy": -1.481}, "volume_above_measured_percent": 13.5, "vCPU_hours": 0.72, "longest_run": "Our DFT code, BLYP single point with band energies (57 atoms, 12 k-points, bands at 30 k-points): 39 s on 16 vCPUs (AMD EPYC)"}, {"method": "PBE", "program": "our DFT code", "values": {"formation energy": -1.414}, "volume_above_measured_percent": 7.4, "vCPU_hours": 0.79, "longest_run": "Our DFT code, PBE single point with band energies (57 atoms, 12 k-points, bands at 14 k-points): 55 s on 16 vCPUs (Intel Xeon)"}, {"method": "PBEsol", "program": "our DFT code", "values": {"formation energy": -1.449}, "volume_above_measured_percent": 0.6, "vCPU_hours": 0.51, "longest_run": "Our DFT code, PBEsol single point with band energies (57 atoms, 12 k-points, bands at 36 k-points): 38 s on 16 vCPUs (AMD EPYC)"}, {"method": "revPBE", "program": "our DFT code", "values": {"formation energy": -1.312}, "volume_above_measured_percent": 12.7, "vCPU_hours": 0.74, "longest_run": "Our DFT code, revPBE single point (57 atoms, 4×4×4 k-mesh): 74 s on 16 vCPUs (Intel Xeon)"}, {"method": "RPBE", "program": "our DFT code", "values": {"formation energy": -1.318}, "volume_above_measured_percent": 14.7, "vCPU_hours": 0.65, "longest_run": "Our DFT code, RPBE single point with band energies (57 atoms, 12 k-points, bands at 25 k-points): 33 s on 16 vCPUs (AMD EPYC)"}], "GGAs with dispersion forces": [{"method": "BEEF-vdW", "program": "VASP 6.6.1", "values": {"formation energy": -1.453}, "volume_above_measured_percent": 9.0}, {"method": "optB86b-vdW", "program": "VASP 6.6.1", "values": {"formation energy": -1.53}, "volume_above_measured_percent": 1.3}, {"method": "optB88-vdW", "program": "VASP 6.6.1", "values": {"formation energy": -1.578}, "volume_above_measured_percent": 2.7}, {"method": "PBE+D3", "program": "our DFT code", "values": {"formation energy": -1.45}, "volume_above_measured_percent": 3.4, "vCPU_hours": 0.67, "longest_run": "Our DFT code, PBE+D3 single point with band energies (57 atoms, 12 k-points, bands at 36 k-points): 51 s on 16 vCPUs (Intel Xeon)"}, {"method": "rev-vdW-DF2", "program": "VASP 6.6.1", "values": {"formation energy": -1.517}, "volume_above_measured_percent": 2.2}, {"method": "revPBE+D3", "program": "our DFT code", "caution": "Some of these results are doubtful; see the notes after them.", "values": {"formation energy": -1.387}, "volume_above_measured_percent": 4.2, "vCPU_hours": 1.5, "longest_run": "Our DFT code, revPBE+D3 single point with band energies (57 atoms, 12 k-points, bands at 56 k-points): 1.9 min on 16 vCPUs (AMD EPYC)", "notes_on_the_results": {"notes": ["D3's coefficients change steeply with this crystal's size, which may have given it a false cell, energy, modulus or magnetic order."]}}, {"method": "rVV10", "program": "VASP 6.6.1", "values": {"formation energy": -1.532}, "volume_above_measured_percent": 4.0}, {"method": "vdW-DF-cx", "program": "VASP 6.6.1", "values": {"formation energy": -1.481}, "volume_above_measured_percent": 0.1}, {"method": "vdW-DF2", "program": "VASP 6.6.1", "values": {"formation energy": -1.597}, "volume_above_measured_percent": 11.7}, {"method": "vdW-DF3-opt2", "program": "VASP 6.6.1", "values": {"formation energy": -1.543}, "volume_above_measured_percent": 1.5}], "meta-GGAs": [{"method": "LAK", "program": "VASP 6.6.1", "values": {"formation energy": -1.648}, "volume_above_measured_percent": 6.1}, {"method": "MS2", "program": "VASP 6.6.1", "values": {"formation energy": -1.434}, "volume_above_measured_percent": 0.8}, {"method": "revTPSS", "program": "VASP 6.6.1", "notes": ["In our tests this functional took one or more elements, which it isn't run on, to energies that seem too low by over 0.1 eV per atom. A compound could do the same."], "values": {"formation energy": -1.403}, "volume_above_measured_percent": 2.5}, {"method": "r²SCAN", "program": "our DFT code", "values": {"formation energy": -1.567, "cohesive energy": 4.57}, "volume_above_measured_percent": 1.7, "vCPU_hours": 0.71, "longest_run": "Our DFT code, r²SCAN relaxation (57 atoms, 12 k-points, 7 steps): 45 s on 16 vCPUs (Intel Xeon)"}, {"method": "r²SCAN", "program": "VASP 6.6.1", "values": {"formation energy": -1.555, "cohesive energy": 4.53}, "volume_above_measured_percent": 2.1}, {"method": "r²SCAN+D3", "program": "our DFT code", "values": {"formation energy": -1.585}, "volume_above_measured_percent": -0.5, "vCPU_hours": 0.71, "longest_run": "Our DFT code, r²SCAN+D3 single point (57 atoms, 4×4×4 k-mesh): 47 s on 16 vCPUs (Intel Xeon)"}, {"method": "r²SCAN+D4", "program": "our DFT code", "values": {"formation energy": -1.603}, "volume_above_measured_percent": 0.4, "vCPU_hours": 0.88, "longest_run": "Our DFT code, r²SCAN+D4 single point with band energies (57 atoms, 12 k-points, bands at 15 k-points): 58 s on 16 vCPUs (Intel Xeon)"}, {"method": "r²SCAN+rVV10", "program": "our DFT code", "values": {"formation energy": -1.6, "cohesive energy": 4.71}, "volume_above_measured_percent": -1.4, "vCPU_hours": 0.82, "longest_run": "Our DFT code, r²SCAN+rVV10 single point with band energies (57 atoms, 12 k-points, bands at 16 k-points): 54 s on 16 vCPUs (Intel Xeon)"}, {"method": "SCAN", "program": "VASP 6.6.1", "values": {"formation energy": -1.488}, "volume_above_measured_percent": 0.9}, {"method": "r²SCAN+rVV10, corrected for spin–orbit coupling", "program": "our DFT code", "structure_from": "r²SCAN+rVV10", "spin_orbit_shift_from": {"formation energy": "r²SCAN+rVV10+SOC in our DFT code"}, "values": {"formation energy": -1.521}, "vCPU_hours": 0.41, "longest_run": "Our DFT code, r²SCAN+rVV10+SOC single point with band energies (57 atoms, 9 k-points, bands at 8 k-points): 92 s on 16 vCPUs (AMD EPYC)"}, {"method": "r²SCAN, corrected for spin–orbit coupling", "program": "our DFT code", "structure_from": "r²SCAN", "spin_orbit_shift_from": {"formation energy": "r²SCAN+SOC in our DFT code"}, "values": {"formation energy": -1.487}, "vCPU_hours": 0.42, "longest_run": "Our DFT code, r²SCAN+SOC single point with band energies (57 atoms, 9 k-points, bands at 8 k-points): 95 s on 16 vCPUs (AMD EPYC)"}], "hybrid functionals": [{"method": "B3LYP", "program": "our DFT code", "values": {"formation energy": -1.537}, "volume_above_measured_percent": 9.4, "vCPU_hours": 4.4, "longest_run": "Our DFT code, B3LYP relaxation (57 atoms, 9 k-points, 7 steps): 3.5 min on 32 vCPUs (AMD EPYC)"}, {"method": "HSE06", "program": "our DFT code", "values": {"formation energy": -1.421}, "volume_above_measured_percent": 4.4, "vCPU_hours": 4.5, "longest_run": "Our DFT code, HSE06 relaxation (57 atoms, 9 k-points, 7 steps): 4.4 min on 32 vCPUs (Intel Xeon)"}, {"method": "HSE06+D3", "program": "our DFT code", "values": {"formation energy": -1.436}, "volume_above_measured_percent": -1.6, "vCPU_hours": 3.6, "longest_run": "Our DFT code, HSE06+D3 relaxation (57 atoms, 9 k-points, 7 steps): 2.8 min on 32 vCPUs (AMD EPYC)"}, {"method": "HSEsol", "program": "our DFT code", "values": {"formation energy": -1.457}, "volume_above_measured_percent": -0.5, "vCPU_hours": 22, "longest_run": "Our DFT code, HSEsol relaxation (57 atoms, 9 k-points, 11 steps): 32 min on 32 vCPUs (AMD EPYC)"}, {"method": "PBE0", "program": "our DFT code", "values": {"formation energy": -1.438}, "volume_above_measured_percent": 4.1, "vCPU_hours": 3.6, "longest_run": "Our DFT code, PBE0 relaxation (57 atoms, 9 k-points, 7 steps): 2.9 min on 32 vCPUs (Intel Xeon)"}, {"method": "r²SCAN0", "program": "our DFT code", "values": {"formation energy": -1.547}, "volume_above_measured_percent": 0.7, "vCPU_hours": 4.7, "longest_run": "Our DFT code, r²SCAN0 relaxation (57 atoms, 9 k-points, 8 steps): 3.2 min on 32 vCPUs (Intel Xeon)"}, {"method": "r²SCANh", "program": "our DFT code", "values": {"formation energy": -1.558}, "volume_above_measured_percent": 1.2, "vCPU_hours": 3.4, "longest_run": "Our DFT code, r²SCANh relaxation (57 atoms, 9 k-points, 6 steps): 1.7 min on 32 vCPUs (AMD EPYC)"}, {"method": "HSE06, corrected for spin–orbit coupling", "program": "our DFT code", "structure_from": "HSE06", "spin_orbit_shift_from": {"formation energy": "r²SCAN+SOC in our DFT code"}, "values": {"formation energy": -1.342}, "vCPU_hours": 5.5, "longest_run": "Our DFT code, HSE06+SOC single point with band energies (57 atoms, 9 k-points, bands at 2 k-points): 37 min on 8 vCPUs (AMD EPYC)"}]}, "without_a_value": [{"methods": ["AM05 in VASP"], "why": "It ran, and gave no value of this that we count. Its report says: Elemental O couldn't be calculated in AM05, so there is no formation energy."}, {"methods": ["OFR2 in VASP"], "why": "Our set-up doesn't run it."}]}